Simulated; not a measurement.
{"formula": "Ca2Ta2O7", "space_group": "P2_1", "property": "relaxed structure and formation energy", "method": {"name": "r²SCAN", "program": "dft", "known_error": "On oxides and halides in our tests, it missed measured formation enthalpies by 0.07 eV per atom and volumes by 1% on average. Its competing phases and elements may have used any of our builds. Put on one zero, their energies agreed within 0.13 meV per atom in nine of ten, but about one magnetic run in fifty ended in another state."}, "notes": ["A learned potential took the relaxation's first steps, and DFT finished it. No distortion of lower symmetry was looked for, except any that an order of spins or orbitals brings, so the crystal may be unstable against one.", "The values with spin–orbit coupling rest on a further run, with no atom moved. All the others leave it out.", "The hull is built from a list of measured and predicted phases of these elements, in the same method. Most of those were relaxed by a learned potential and then loosely by DFT, which in a few left the potential's cell as it was.", "In our tests the cohesive energies of 22 transition metals missed by 0.4 eV per atom on average, and a compound carries its elements' errors in proportion.", "A label such as Ca1 counts that element's sites, in the structure's order.", "The formation energy is relative to fcc Ca, bcc Ta and O₂ molecules.", "In a wide-gap oxide of Ti, V, Nb, Ta, Mo or W, the gap in r²SCAN is typically 0 to 15% below the measured edge of absorption, by our tests."], "structure": {"cell": {"a": 7.678, "b": 5.482, "c": 13.49, "beta": 98.25}, "sites": [["Ca", "2a", 0.1392, 0, 0.065], ["Ca", "2a", 0.2278, 0.4384, 0.4096], ["Ca", "2a", 0.2825, 0.9236, 0.6229], ["Ca", "2a", 0.3601, 0.4316, 0.9071], ["Ta", "2a", 0.0302, 0.4347, 0.6124], ["Ta", "2a", 0.079, 0.9432, 0.8214], ["Ta", "2a", 0.414, 0.4481, 0.1771], ["Ta", "2a", 0.4739, 0.9346, 0.3864], ["O", "2a", 0.0172, 0.1272, 0.6824], ["O", "2a", 0.0486, 0.7142, 0.5171], ["O", "2a", 0.0752, 0.211, 0.9056], ["O", "2a", 0.1107, 0.6423, 0.7187], ["O", "2a", 0.1337, 0.7209, 0.9249], ["O", "2a", 0.1737, 0.351, 0.1982], ["O", "2a", 0.2234, 0.0062, 0.3932], ["O", "2a", 0.2712, 0.342, 0.5854], ["O", "2a", 0.3264, 0.017, 0.801], ["O", "2a", 0.3686, 0.7379, 0.1128], ["O", "2a", 0.4128, 0.2416, 0.0653], ["O", "2a", 0.428, 0.6215, 0.3205], ["O", "2a", 0.4608, 0.7135, 0.5185], ["O", "2a", 0.5, 0.1372, 0.2783]], "relaxed_in": "r²SCAN", "before_relaxation": {"source": "a guess, made by putting other elements into another crystal's structure, and relaxing or resizing it with learned potentials", "space_group": "P2_1", "cell": {"a": 7.691, "b": 5.491, "c": 13.493, "beta": 98.23}, "sites": [["Ca", "2a", 0.1393, 0, 0.0661], ["Ca", "2a", 0.2262, 0.4372, 0.4064], ["Ca", "2a", 0.2819, 0.9259, 0.6217], ["Ca", "2a", 0.3603, 0.44, 0.9117], ["Ta", "2a", 0.0303, 0.4368, 0.6117], ["Ta", "2a", 0.0794, 0.9459, 0.8215], ["Ta", "2a", 0.4147, 0.4504, 0.178], ["Ta", "2a", 0.4744, 0.9367, 0.3876], ["O", "2a", 0.0186, 0.1316, 0.6829], ["O", "2a", 0.0482, 0.7165, 0.517], ["O", "2a", 0.0778, 0.2132, 0.9058], ["O", "2a", 0.1077, 0.6451, 0.7181], ["O", "2a", 0.1304, 0.7234, 0.9254], ["O", "2a", 0.1739, 0.3571, 0.1993], ["O", "2a", 0.2238, 0.0058, 0.3948], ["O", "2a", 0.2706, 0.345, 0.5839], ["O", "2a", 0.326, 0.0118, 0.8003], ["O", "2a", 0.3716, 0.7371, 0.1106], ["O", "2a", 0.4114, 0.2419, 0.0669], ["O", "2a", 0.4299, 0.6244, 0.3204], ["O", "2a", 0.4614, 0.7164, 0.5188], ["O", "2a", 0.4976, 0.1388, 0.2791]]}}, "values": {"formation_energy_eV_per_atom": -3.328, "energy_above_hull_meV_per_atom": 0, "cohesive_energy_eV_per_atom": 6.96, "band_gap_eV": 3.93, "gap_is_direct": false, "least_direct_gap_eV": 3.95, "density_g_per_cm3": 6.55, "volume_Å3_per_atom": 12.77, "magnetic_order": "none", "formation_energy_with_spin_orbit_eV_per_atom": -3.325, "band_gap_with_spin_orbit_eV": 3.88, "least_direct_gap_with_spin_orbit_eV": 3.9, "dimensions_of_bonding": 3, "is_polar": true, "nearest_neighbours_Å": {"Ta–O": 1.82, "Ca–O": 2.29}, "neighbours": {"Ca1": "7 O at 2.29 to 2.62 Å", "Ca2": "9 O at 2.31 to 2.86 Å [1 more O at 3.12 Å]", "Ca3": "9 O (8 at 2.35 to 2.55 and 1 at 3.10 Å) [1 more O at 3.23 Å]", "Ca4": "9 O (6 at 2.36 to 2.68 and 3 at 3.07 to 3.24 Å) [1 more O at 3.51 Å]", "Ta1, Ta2, Ta3 and Ta4": "6 O at 1.82 to 2.22 Å [TaO₆ octahedron, uneven bonds, angles 79 to 102°]", "O1, O8, O9 and O12": "2 Ta at 1.94 to 2.14 Å and 2 Ca at 2.31 to 2.68 Å", "O2 and O13": "2 Ta at 2.01 to 2.17 Å (156° apart) and 3 Ca at 2.40 to 2.76 Å", "O3, O5 and O11": "1 Ta at 1.86 to 1.88 Å and 3 Ca at 2.36 to 2.50 Å", "O4 and O14": "2 Ta (1 at 1.87 and 1 at 2.19 to 2.22 Å) (152 to 153° apart) and 2 Ca (1 at 2.51 to 2.53 and 1 at 3.07 to 3.17 Å)", "O6": "2 Ta at 1.98 and 1.99 Å (146° apart) and 2 Ca at 2.62 and 2.86 Å", "O7": "2 Ta at 1.98 Å (157° apart) and 3 Ca (1 at 2.38, 1 at 3.10 and 1 at 3.12 Å)", "O10": "1 Ta at 1.82 Å and 2 Ca at 2.29 and 2.39 Å"}, "shortest_distances_of_other_pairs_Å": {"Ca–Ta": 3.27, "Ca–Ca": 3.75, "Ta–Ta": 3.79}, "lowest_mixture_of_other_formulas": [{"formula": "Ca5Ta4O15", "space_group": "P-3c1", "share_of_atoms": 0.727, "formation_energy_eV_per_atom": -3.33, "structure_is_by_analogy": true}, {"formula": "CaTa2O6", "space_group": "Pnma", "share_of_atoms": 0.273, "formation_energy_eV_per_atom": -3.29, "structure_is_from": "the Materials Project"}], "energy_above_that_mixture_meV_per_atom": -9}, "measured": ["Measured on Ca2Ta2O7 (Fd-3m): volume 12.67 Å³/atom (diffraction)."], "notes_on_the_results": {"notes": ["Through its 7 to 9 O, each Ca shares faces with 0 to 2 Ta, edges with 4 to 7 Ca and 3 to 6 Ta, and corners with 1 to 5 Ca and 0 to 2 Ta. Through their 6 O, Ta1 and Ta4 each share a face with 1 Ca, edges with 5 Ca, and corners with 1 Ca and 6 Ta (Ta–O–Ta 142 to 157°). Through their 6 O, Ta2 and Ta3 each share a face with 1 Ca, edges with 5 Ca, and corners with 1 Ca and 4 Ta (Ta–O–Ta 142 to 153°).", "Another structure of this formula, a measured one (COD 1001177) in space group Fd-3m, lies 15 meV per atom above the crystal.", "The relaxed crystal is itself among the listed phases, one built by analogy with a form of Ca₂Nb₂O₇.", "No moments survive from a start with parallel spins.", "The band gap is indirect, from the zone-boundary point k = (0, 0, 0.5) to Γ. At their nearest, the two edges' k-points lie 0.24 Å⁻¹ apart. The least direct gap lies at Γ. Here k is in the reciprocal axes of the conventional cell."]}, "run_times": {"relaxation_and_ground_state": ["The learned potential PET-MAD, first guess at the structure, which DFT may not use (44 atoms): 23 s on 4 vCPUs (AMD EPYC).", "r²SCAN single point, 2 runs (44 atoms): 25 s (18 k-points, spin-polarised) and 49 s (80 k-points) on 16 vCPUs (AMD EPYC).", "r²SCAN single point (44 atoms, 12 k-points): 32 s on 4 vCPUs (AMD EPYC).", "r²SCAN relaxation (44 atoms, 18 k-points, 6 steps): 32 s on 16 vCPUs (AMD EPYC).", "r²SCAN single point with band energies, 3 runs (44 atoms, 18 k-points): from 28 s (bands at 10 k-points) to 71 s (bands at 71 k-points) on 16 vCPUs (AMD EPYC), summing to 2.3 min.", "r²SCAN+SOC single point with band energies (44 atoms, 12 k-points, bands at 13 k-points): 1.9 min on 16 vCPUs (AMD EPYC).", "Together these used 1.7 vCPU-hours."]}}